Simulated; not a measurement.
{"material": "BaHf₀.₂₅Ti₀.₇₅O₃/CaZrO₃ on DyScO₃(001)", "family": "junctions of perovskite oxides", "design": {"substrate": "DyScO3", "face": "001", "first": "BaHf0.25Ti0.75O3", "second": "CaZrO3"}, "junction": "BaHf₀.₂₅Ti₀.₇₅O₃/CaZrO₃ on DyScO₃(001)", "structure": "perovskite", "substrate": "DyScO₃", "face": "(001)", "method": {"program": "dft", "version": "0.2.0 for most permittivities and relaxations of superlattices", "settings": "PAW at 520 eV. Each layer is relaxed in r²SCAN as a strained bulk crystal. Its band edges are those of a dielectric-dependent hybrid, which is PBE0 with its share of exact exchange set once to the inverse of the layer's electronic permittivity in r²SCAN. r²SCAN adds the shifts from a finer k-mesh and from spin–orbit coupling. The potentials at the atoms of an r²SCAN superlattice line up the two layers, whose middles are held while the interfaces relax, and the barriers are the mean of its two interfaces'."}, "check_against_measurements": {"summary": "The barrier for holes was compared with five measured junctions (Schafranek et al., 2011; Treske et al., 2015; Baniecki et al., 2017; Kim et al., 2019; Hoffmann et al., 2026), which are too few for a verdict. Two of the five are photoemission values that their authors think 0.3 and 0.4 eV too small, and two more junctions were left out since laboratories disagree. Its mean error was 0.58 eV in a value, more than the measured values' mean size of 0.34 eV, and 0.43 eV in a change between two junctions, which beats predicting no change (0.73 eV) only through one of the five. Two barriers calculated as 1.1 eV were measured as 0.16 and 0.30 eV, and one calculated as −0.54 eV as 0.15 eV. HSE06, which hadn't been chosen beforehand, did better on the same five, with 0.37 eV in a value and 0.16 eV in a change. The barrier for electrons did worse than predicting no change, with a mean error of 1.2 eV on six junctions, whose values were derived from valence offsets and gaps, or from tunnelling fits that their authors call underestimates (Kim et al., 2017 and 2019; Cho et al., 2021). Alloys and the gaps are unchecked.", "properties": {"barrier for holes": {"bar": "missed, with too few cases, an error in a change of 0.43 eV, against a bar of 0.35 and 0.73 for predicting no change, and an error in a value of 0.58 eV, against a bar of 0.17", "least_change_taken_as_resolved": "0.75 eV"}}, "failed": {"barrier for electrons": "an error in a change of 0.83 eV, against a bar of 0.13 and 0.27 for predicting no change"}}, "warnings": "An alloy is one small ordered cell, the interfaces are undoped, and the atoms don't vibrate. Whether a layer could be grown, or would relax its strain, separate or take another structure, is untested. Each bulk layer keeps a centre of inversion, so a ferroelectric is calculated unpolarised. The superlattice's free planes can polarise. In five junctions with a titanate, barring their moves in the plane changed the r²SCAN line-up by up to 0.05 eV. Relaxed in the DFT code's r²SCAN, eleven alloys' lattice constants lay from 0.1% below to 0.8% above the interpolated ones, so an alloy's strains can be out by that much. Two B cations in equal amounts are in rock-salt order, whose gap may be far from a random alloy's. The layers share an AO plane at one interface and a BO₂ plane at the other, and the barriers are the mean of the two. Those planes leave no charge even where the cations' valences differ, so any electron gas is left out.", "definitions": "The barrier for electrons is the second layer's conduction edge less the first's, and that for holes is the first's valence edge less the second's. Of the four methods, the last is the result, and the only one that the check against measurements speaks of. The substrate only sets the lattice in the plane. Strain is positive under tension, against a lattice that in an alloy is interpolated linearly between calculated ones.", "barriers_from_the_first_layer_into_the_second_eV": {"r²SCAN": {"electrons": 2.111, "holes": 0.14}, "HSE06": {"electrons": 2.101, "holes": 0.167}, "dielectric-dependent hybrid": {"electrons": 2.276, "holes": 0.465}, "that hybrid with spin–orbit coupling": {"electrons": 2.276, "holes": 0.454}}, "calculated_alignment": "straddling (type I)", "layers": [{"material": "BaHf₀.₂₅Ti₀.₇₅O₃", "is_an_ordered_model_of_an_alloy": true, "strains_along_the_cell_vectors_in_the_plane_percent": [-2.56, -2.56], "principal_strains_in_the_plane_percent": [-2.56, -2.56], "strain_along_the_growth_percent": 1.87, "mean_bonds_A": {"Hf–O": 2.058, "Ti–O": 1.978}, "mean_B_O_B_angles_degrees": {"in the plane": 180.0, "across the plane": 180.0}, "electronic_permittivity_r2scan": 5.48, "share_of_exact_exchange": 0.182, "orbitals_of_the_edges_r2scan": {"valence": {"O 2p": 1.0}, "conduction": {"Ti 3d": 0.998}}, "gap_eV": {"r²SCAN": 2.293, "HSE06": 3.367, "dielectric-dependent hybrid": 3.491, "that hybrid with spin–orbit coupling": 3.49}, "structure_before_relaxing_A": {"symbols": ["O", "O", "O", "O", "O", "O", "O", "O", "O", "O", "O", "O", "Hf", "Ti", "Ti", "Ti", "Ba", "Ba", "Ba", "Ba"], "cell": [[5.567, 0.0, 0.0], [0.0, 5.567, 0.0], [0.0, 0.0, 8.206485]], "positions": [[1.252575, 1.530925, -0.205147], [4.036075, 1.252575, 0.205147], [1.530925, 4.314425, -0.205147], [4.314425, 4.036075, 0.205147], [0.278371, 0.0, 2.051621], [2.505129, 2.7835, 2.051621], [1.252575, 1.530925, 4.308389], [4.036075, 1.252575, 3.898095], [1.530925, 4.314425, 4.308389], [4.314425, 4.036075, 3.898095], [-0.278371, 0.0, 6.154864], [3.061871, 2.7835, 6.154864], [0.0, 0.0, 0.0], [2.7835, 2.7835, 0.0], [0.0, 0.0, 4.103242], [2.7835, 2.7835, 4.103242], [2.7835, 0.0, 2.051621], [0.0, 2.7835, 2.051621], [2.7835, 0.0, 6.154864], [0.0, 2.7835, 6.154864]]}, "structure_after_relaxing_A": {"symbols": ["O", "O", "O", "O", "O", "O", "O", "O", "O", "O", "O", "O", "Hf", "Ti", "Ti", "Ti", "Ba", "Ba", "Ba", "Ba"], "cell": [[5.567, 0.0, 0.0], [0.0, 5.567, 0.0], [3.6e-05, -1.4e-05, 8.231401]], "positions": [[1.434808, 1.434943, 8.231407], [4.132042, 1.43477, -3e-06], [1.434993, 4.132216, 8.231404], [4.132228, 4.132043, -6e-06], [1.7e-05, 7e-06, 2.116722], [2.783504, 2.783508, 2.095787], [1.390233, 1.390202, 4.115693], [4.176809, 1.390207, 4.115709], [1.390227, 4.176779, 4.115692], [4.176802, 4.176785, 4.115708], [5.567018, -2.1e-05, 6.114679], [2.783531, 2.783479, 6.135614], [0.0, -0.0, -0.0], [2.7835, 2.7835, -0.0], [1.8e-05, -7e-06, 4.115701], [2.783518, 2.783493, 4.115701], [2.783522, 2e-06, 2.099219], [-1e-06, 2.783499, 2.099227], [2.783513, -1.6e-05, 6.132182], [3.6e-05, 2.783487, 6.132174]]}}, {"material": "CaZrO₃", "is_an_ordered_model_of_an_alloy": false, "strains_along_the_cell_vectors_in_the_plane_percent": [-1.83, -1.83], "principal_strains_in_the_plane_percent": [-1.83, -1.83], "strain_along_the_growth_percent": 1.21, "mean_bonds_A": {"Zr–O": 2.086}, "mean_B_O_B_angles_degrees": {"in the plane": 144.1, "across the plane": 146.0}, "electronic_permittivity_r2scan": 4.27, "share_of_exact_exchange": 0.234, "orbitals_of_the_edges_r2scan": {"valence": {"O 2p": 0.987, "Zr 4p": 0.01}, "conduction": {"O 2p": 0.036, "Zr 4d": 0.963}}, "gap_eV": {"r²SCAN": 4.545, "HSE06": 5.635, "dielectric-dependent hybrid": 6.232, "that hybrid with spin–orbit coupling": 6.22}, "structure_before_relaxing_A": {"symbols": ["O", "O", "O", "O", "O", "O", "O", "O", "O", "O", "O", "O", "Zr", "Zr", "Zr", "Zr", "Ca", "Ca", "Ca", "Ca"], "cell": [[5.567, 0.0, 0.0], [0.0, 5.567, 0.0], [0.0, 0.0, 8.109562]], "positions": [[1.252575, 1.530925, -0.202739], [4.036075, 1.252575, 0.202739], [1.530925, 4.314425, -0.202739], [4.314425, 4.036075, 0.202739], [0.27835, 0.0, 2.027391], [2.50515, 2.7835, 2.027391], [1.252575, 1.530925, 4.25752], [4.036075, 1.252575, 3.852042], [1.530925, 4.314425, 4.25752], [4.314425, 4.036075, 3.852042], [-0.27835, 0.0, 6.082172], [3.06185, 2.7835, 6.082172], [0.0, 0.0, 0.0], [2.7835, 2.7835, 0.0], [0.0, 0.0, 4.054781], [2.7835, 2.7835, 4.054781], [2.7835, 0.0, 2.027391], [0.0, 2.7835, 2.027391], [2.7835, 0.0, 6.082172], [0.0, 2.7835, 6.082172]]}, "structure_after_relaxing_A": {"symbols": ["O", "O", "O", "O", "O", "O", "O", "O", "O", "O", "O", "O", "Zr", "Zr", "Zr", "Zr", "Ca", "Ca", "Ca", "Ca"], "cell": [[5.567, 0.0, 0.0], [0.0, 5.567, 0.0], [0.0, 0.0, 8.11727]], "positions": [[1.079881, 1.700376, 7.655286], [3.863381, 1.083124, 0.461983], [1.703619, 4.483876, 7.655286], [4.487119, 3.866624, 0.461983], [0.580095, 0.217297, 2.029317], [2.203405, 3.000797, 2.029317], [1.079881, 1.700376, 4.520618], [3.863381, 1.083124, 3.596652], [1.703619, 4.483876, 4.520618], [4.487119, 3.866624, 3.596652], [4.986905, -0.217297, 6.087952], [3.363595, 2.566203, 6.087952], [0.0, -0.0, 0.0], [2.7835, 2.7835, 0.0], [0.0, -0.0, 4.058635], [2.7835, 2.7835, 4.058635], [2.844997, -0.26376, 2.029317], [-0.061497, 2.51974, 2.029317], [2.722003, 0.26376, 6.087952], [0.061497, 3.04726, 6.087952]]}}], "superlattice": {"thicknesses_A": {"BaHf₀.₂₅Ti₀.₇₅O₃": 22.6, "CaZrO₃": 26.4}, "atoms_held": [1, 3, 6, 8, 11, 14, 17, 20, 23, 26, 29, 31, 34, 36, 39, 42, 45, 48, 51, 53, 56, 59, 63, 66, 70, 73, 76, 79, 82, 85, 89, 92, 95, 98, 102, 105, 108, 111, 115, 118], "structure_before_relaxing_A": {"symbols": ["O", "O", "O", "O", "O", "O", "O", "O", "O", "O", "O", "O", "O", "O", "O", "O", "O", "O", "O", "O", "O", "O", "O", "O", "O", "O", "O", "O", "O", "O", "O", "O", "O", "Hf", "Hf", "Hf", "Ti", "Ti", "Ti", "Ti", "Ti", "Ti", "Ti", "Ti", "Ba", "Ba", "Ba", "Ba", "Ba", "Ba", "Ba", "Ba", "Ba", "Ba", "Ba", "O", "O", "O", "O", "O", "O", "O", "O", "O", "O", "O", "O", "O", "O", "O", "O", "O", "O", "O", "O", "O", "O", "O", "O", "O", "O", "O", "O", "O", "O", "O", "O", "O", "O", "O", "O", "O", "O", "O", "Zr", "Zr", "Zr", "Zr", "Zr", "Zr", "Zr", "Zr", "Zr", "Zr", "Zr", "Zr", "Zr", "Ca", "Ca", "Ca", "Ca", "Ca", "Ca", "Ca", "Ca", "Ca", "Ca", "Ca", "Ca", "Ca"], "cell": [[5.567, 0.0, 0.0], [0.0, 5.567, 0.0], [9.9e-05, -3.8e-05, 49.01748]], "positions": [[1.434772, 1.434957, 6e-06], [1.434808, 1.434943, 8.231407], [1.434844, 1.434929, 16.462808], [4.132078, 1.434756, 8.231398], [4.132114, 1.434742, 16.462799], [1.434957, 4.13223, 3e-06], [1.434993, 4.132216, 8.231404], [1.435029, 4.132202, 16.462805], [4.132264, 4.132029, 8.231395], [4.1323, 4.132015, 16.462796], [1.7e-05, 7e-06, 2.116722], [5.3e-05, -7e-06, 10.348123], [8.9e-05, 5.566979, 18.579524], [2.783504, 2.783508, 2.095787], [2.78354, 2.783494, 10.327188], [2.783576, 2.78348, 18.558589], [1.390233, 1.390202, 4.115693], [1.390269, 1.390188, 12.347094], [1.390305, 1.390174, 20.578495], [4.176809, 1.390207, 4.115709], [4.176845, 1.390193, 12.34711], [4.176881, 1.390179, 20.578511], [1.390227, 4.176779, 4.115692], [1.390263, 4.176765, 12.347093], [1.390299, 4.176751, 20.578494], [4.176802, 4.176785, 4.115708], [4.176838, 4.176771, 12.347109], [4.176874, 4.176757, 20.57851], [1.8e-05, 5.566979, 6.114679], [5.4e-05, 5.566965, 14.34608], [2.783531, 2.783479, 6.135614], [2.783567, 2.783465, 14.367015], [2.783603, 2.783451, 22.598416], [0.0, -0.0, -0.0], [3.6e-05, 5.566986, 8.231401], [7.2e-05, 5.566972, 16.462802], [2.783536, 2.783486, 8.231401], [2.783572, 2.783472, 16.462802], [1.8e-05, 5.566993, 4.115701], [5.4e-05, 5.566979, 12.347102], [9e-05, 5.566965, 20.578503], [2.783518, 2.783493, 4.115701], [2.783554, 2.783479, 12.347102], [2.78359, 2.783465, 20.578503], [2.783522, 2e-06, 2.099219], [2.783558, 5.566988, 10.33062], [2.783594, 5.566974, 18.562021], [5.566999, 2.783499, 2.099227], [3.5e-05, 2.783485, 10.330628], [7.1e-05, 2.783471, 18.562029], [2.783513, 5.566984, 6.132182], [2.783549, 5.56697, 14.363583], [3.6e-05, 2.783487, 6.132174], [7.2e-05, 2.783473, 14.363575], [0.000108, 2.783459, 22.594976], [1.07998, 1.700338, 24.203687], [1.07998, 1.700338, 32.320957], [1.07998, 1.700338, 40.438227], [3.86348, 1.083086, 25.127654], [3.86348, 1.083086, 33.244924], [3.86348, 1.083086, 41.362194], [3.863381, 1.083124, 0.461983], [1.703718, 4.483838, 24.203687], [1.703718, 4.483838, 32.320957], [1.703718, 4.483838, 40.438227], [4.487218, 3.866586, 25.127654], [4.487218, 3.866586, 33.244924], [4.487218, 3.866585, 41.362194], [4.487119, 3.866624, 0.461983], [0.580194, 0.217259, 26.694988], [0.580194, 0.217259, 34.812258], [0.580194, 0.217259, 42.929528], [2.203504, 3.000758, 26.694988], [2.203504, 3.000758, 34.812258], [2.203504, 3.000759, 42.929528], [1.07998, 1.700338, 29.186289], [1.07998, 1.700338, 37.303559], [1.07998, 1.700337, 45.420829], [3.86348, 1.083086, 28.262323], [3.86348, 1.083086, 36.379593], [3.86348, 1.083086, 44.496863], [1.703718, 4.483838, 29.186289], [1.703718, 4.483838, 37.303559], [1.703718, 4.483838, 45.420829], [4.487218, 3.866586, 28.262323], [4.487218, 3.866586, 36.379593], [4.487218, 3.866586, 44.496863], [4.987004, 5.349664, 22.636353], [4.987004, 5.349664, 30.753623], [4.987004, 5.349665, 38.870893], [4.987004, 5.349665, 46.988163], [3.363694, 2.566164, 30.753623], [3.363694, 2.566164, 38.870893], [3.363694, 2.566164, 46.988163], [9.9e-05, 5.566962, 24.665671], [9.9e-05, 5.566962, 32.782941], [9.9e-05, 5.566962, 40.900211], [2.783599, 2.783462, 24.665671], [2.783599, 2.783462, 32.782941], [2.783599, 2.783462, 40.900211], [2.7835, 2.7835, 0.0], [9.9e-05, 5.566962, 28.724306], [9.9e-05, 5.566962, 36.841576], [9.9e-05, 5.566962, 44.958846], [2.783599, 2.783462, 28.724306], [2.783599, 2.783462, 36.841576], [2.783599, 2.783462, 44.958846], [2.845096, 5.303202, 26.694988], [2.845096, 5.303202, 34.812258], [2.845096, 5.303202, 42.929528], [5.505602, 2.519702, 26.694988], [5.505602, 2.519702, 34.812258], [5.505602, 2.519702, 42.929528], [2.722102, 0.263722, 22.636353], [2.722102, 0.263722, 30.753623], [2.722102, 0.263722, 38.870893], [2.722102, 0.263722, 46.988163], [0.061596, 3.047222, 30.753623], [0.061596, 3.047222, 38.870893], [0.061596, 3.047222, 46.988163]]}, "structure_after_relaxing_A": {"symbols": ["O", "O", "O", "O", "O", "O", "O", "O", "O", "O", "O", "O", "O", "O", "O", "O", "O", "O", "O", "O", "O", "O", "O", "O", "O", "O", "O", "O", "O", "O", "O", "O", "O", "Hf", "Hf", "Hf", "Ti", "Ti", "Ti", "Ti", "Ti", "Ti", "Ti", "Ti", "Ba", "Ba", "Ba", "Ba", "Ba", "Ba", "Ba", "Ba", "Ba", "Ba", "Ba", "O", "O", "O", "O", "O", "O", "O", "O", "O", "O", "O", "O", "O", "O", "O", "O", "O", "O", "O", "O", "O", "O", "O", "O", "O", "O", "O", "O", "O", "O", "O", "O", "O", "O", "O", "O", "O", "O", "O", "Zr", "Zr", "Zr", "Zr", "Zr", "Zr", "Zr", "Zr", "Zr", "Zr", "Zr", "Zr", "Zr", "Ca", "Ca", "Ca", "Ca", "Ca", "Ca", "Ca", "Ca", "Ca", "Ca", "Ca", "Ca", "Ca"], "cell": [[5.567, 0.0, 0.0], [0.0, 5.567, 0.0], [9.9e-05, -3.8e-05, 49.01748]], "positions": [[1.086902, 1.701529, -0.370273], [1.434808, 1.434943, 8.231407], [1.423758, 1.434931, 16.455326], [4.132078, 1.434756, 8.231398], [4.123123, 1.432779, 16.47643], [1.682929, 4.494765, -0.370804], [1.434993, 4.132216, 8.231404], [1.427038, 4.13118, 16.440506], [4.132264, 4.132029, 8.231395], [4.125791, 4.127479, 16.467837], [0.083582, 0.009049, 2.122848], [5.3e-05, -7e-06, 10.348123], [0.012702, 5.534082, 18.576315], [2.706706, 2.791114, 2.143732], [2.78354, 2.783494, 10.327188], [2.729639, 2.789883, 18.547076], [1.415796, 1.387973, 4.174982], [1.390269, 1.390188, 12.347094], [1.373321, 1.330637, 20.631224], [4.18092, 1.407683, 4.124545], [4.176845, 1.390193, 12.34711], [4.154093, 1.367502, 20.478162], [1.377705, 4.172156, 4.174096], [1.390263, 4.176765, 12.347093], [1.399412, 4.182993, 20.683484], [4.183641, 4.194719, 4.122787], [4.176838, 4.176771, 12.347109], [4.111195, 4.170933, 20.563546], [-0.007723, 5.567696, 6.127644], [5.4e-05, 5.566965, 14.34608], [2.794051, 2.783028, 6.16116], [2.783567, 2.783465, 14.367015], [2.88653, 2.565764, 22.517768], [-0.040844, 0.033905, -0.087699], [3.6e-05, 5.566986, 8.231401], [-0.007028, 5.566395, 16.465352], [2.783536, 2.783486, 8.231401], [2.77072, 2.786042, 16.45888], [0.002255, 5.502417, 4.119447], [5.4e-05, 5.566979, 12.347102], [-0.010725, 5.631204, 20.605225], [2.765466, 2.718368, 4.156208], [2.783554, 2.783479, 12.347102], [2.802146, 2.837034, 20.574059], [2.788993, -0.040089, 2.179369], [2.783558, 5.566988, 10.33062], [2.771211, 5.575915, 18.539996], [5.56052, 2.741693, 2.178596], [3.5e-05, 2.783485, 10.330628], [-0.011292, 2.790649, 18.54814], [2.785075, 5.55007, 6.156853], [2.783549, 5.56697, 14.363583], [-0.004369, 2.769115, 6.156591], [7.2e-05, 2.783473, 14.363575], [0.009366, 2.83729, 22.519771], [1.020752, 1.808594, 24.594665], [1.07998, 1.700338, 32.320957], [1.087488, 1.699448, 40.415214], [3.932803, 1.146345, 25.009701], [3.86348, 1.083086, 33.244924], [3.87337, 1.100637, 41.358364], [3.812375, 1.042396, 0.116078], [1.85373, 4.61948, 24.180978], [1.703718, 4.483838, 32.320957], [1.696399, 4.483068, 40.415069], [4.497249, 3.918981, 25.082079], [4.487218, 3.866586, 33.244924], [4.477579, 3.884254, 41.358848], [4.544821, 3.834477, 0.115328], [0.595497, 0.142346, 26.710948], [0.580194, 0.217259, 34.812258], [0.604531, 0.238666, 42.899885], [2.267259, 3.062696, 26.701964], [2.203504, 3.000758, 34.812258], [2.179467, 3.022496, 42.898947], [1.118484, 1.6908, 29.171623], [1.07998, 1.700338, 37.303559], [1.04037, 1.762953, 45.373147], [3.894722, 1.092957, 28.225848], [3.86348, 1.083086, 36.379593], [3.881704, 1.125899, 44.464773], [1.708888, 4.466823, 29.229075], [1.703718, 4.483838, 37.303559], [1.744373, 4.54686, 45.373108], [4.531154, 3.854424, 28.285861], [4.487218, 3.866586, 36.379593], [4.47083, 3.909799, 44.467166], [5.269231, 5.600451, 22.540929], [4.987062, 5.356869, 30.756016], [4.987004, 5.349665, 38.870893], [5.064099, 5.399761, 46.93661], [3.383855, 2.560952, 30.756806], [3.363694, 2.566164, 38.870893], [3.292399, 2.61146, 46.929021], [0.100814, 5.553532, 24.693923], [9.9e-05, 5.566962, 32.782941], [0.003495, 5.574671, 40.885617], [2.768248, 2.792853, 24.690655], [2.783599, 2.783462, 32.782941], [2.780319, 2.791193, 40.885779], [2.822899, 2.818801, -0.074662], [0.018079, 5.56648, 28.737974], [9.9e-05, 5.566962, 36.841576], [0.027742, 5.583603, 44.905999], [2.820085, 2.801702, 28.733622], [2.783599, 2.783462, 36.841576], [2.757166, 2.799818, 44.905961], [2.904482, 5.348602, 26.622489], [2.845096, 5.303202, 34.812258], [2.865279, 5.313207, 42.920698], [5.552219, 2.521423, 26.674694], [5.505602, 2.519702, 34.812258], [5.485689, 2.529737, 42.921157], [2.847993, 0.109656, 22.318736], [2.724762, 0.269409, 30.763892], [2.722102, 0.263722, 38.870893], [2.76545, 0.261115, 47.000215], [0.084341, 3.050409, 30.737867], [0.061596, 3.047222, 38.870893], [0.016846, 3.041906, 46.999764]]}}, "run_times": ["r²SCAN relaxation of a strained layer in the DFT code, 4 runs (20 atoms): 42 to 88 s each on 16 vCPUs (Intel Xeon).", "r²SCAN bands and permittivity of a strained layer in the DFT code, 2 runs (20 atoms): 76 to 85 s each on 16 vCPUs (Intel Xeon).", "r²SCAN, HSE06, dielectric-dependent hybrid and spin–orbit levels of a strained layer in the DFT code, 2 runs (20 atoms): 141 to 198 s each on 16 vCPUs (Intel Xeon).", "r²SCAN relaxation of the superlattice (120 atoms): 310 s on 16 vCPUs (Intel Xeon)."]}